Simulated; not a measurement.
{"material": "Pd(111) on Sc₂Si₂O₇(110) (thortveitite structure)", "family": "metal films on oxides and halides", "design": {"metal": "Pd(111)", "substrate": "Sc2Si2O7(110)"}, "interface": "Pd(111) on Sc₂Si₂O₇(110) (thortveitite structure)", "metal_structure": "fcc", "model": "A clean film on a clean face, at 0 K. It is strained to a common cell with at least six of its atoms to a layer, and never to a smaller one or a multiple of that, even where the two lattices match, so it usually meets the face at many different sites. The work of adhesion is the work to part them, or twice the metal's surface energy if that is less. The contact angle follows from it by the Young–Dupré equation.", "method": "r²SCAN+rVV10 with PAW at 450 eV, in the DFT code. The learned potential PET-MAD searched for the face's reconstruction and the film's placing, and DFT relaxed the lowest that it found, with the ceramic's lower half held and the film's outer layers rigid. There is no dipole correction. Each material's crystal and surface energy, and an insulator's band edges, were calculated once beforehand, and aren't among this design's timed runs.", "check_against_measurements": {"summary": "The work of adhesion was compared with published wetting, mostly read at second hand (Harding 1970, Ogino 1973, Li 1992, Gladkikh 2015, and others). Nearly all is of liquid drops, whose works were divided by 0.78, the median ratio of the liquids' measured tensions to the calculated surface energies. On 46 pairs, changes were 0.73 J/m² off, against 0.84 for predicting none, but changes of substrate alone were no better than predicting none, and Fe, Co and Ni on silica came out about 1 J/m² too low. So the least change is supported only for a change of metal. A single contact angle, fitted to all pairs, does better, at 0.60. Pairs that reacted in the laboratory were left out, though some are allowed here, such as Ti on MgO. The angle was not scored, and the height and the barrier are unchecked. Three pairs that were found later, on Y₂O₃ and BaTiO₃, were missed by 0.4 to 0.6 J/m², and leave those figures nearly as they are. Only 16 of the listed crystals were compared, so the rest are unchecked, as are films of Sb, Bi and compounds.", "properties": {"work of adhesion": {"bar": "missed, with an error in a change of 0.73 J/m² where at most 0.45 was allowed, and 73% of signs right where 80% were needed", "least_change_taken_as_resolved": "0.8 J/m²"}}, "failed": {"a work of adhesion's change between two substrates": "an error in a change of 0.68 J/m², against a bar of 0.45 and 0.60 for predicting no change"}}, "work_of_adhesion_J_per_m2": 0.99, "work_to_part_J_per_m2": 0.99, "work_to_part_before_sides_relax_J_per_m2": 1.16, "work_to_part_by_PET_MAD_J_per_m2": 0.65, "given_back_as_sides_relax_J_per_m2": {"film": 0.02, "ceramic": 0.14}, "contact_angle_degrees": 118, "metal_surface_energy_J_per_m2": 1.89, "ceramic_surface_energy_mean_of_both_faces_J_per_m2": 1.24, "first_layer_above_highest_ceramic_atom_angstrom": 2.03, "first_layer_to_nearest_ceramic_atom": {"Pd–O": {"least_angstrom": 2.15, "mean_angstrom": 2.59, "film_atoms": 11, "film_atoms_near_the_least": 6, "near_means_within_angstrom": 0.35}, "Pd–Sc": {"least_angstrom": 2.79, "mean_angstrom": 3.19, "film_atoms": 11, "film_atoms_near_the_least": 6, "near_means_within_angstrom": 0.35}, "Pd–Si": {"least_angstrom": 3.09, "mean_angstrom": 3.61, "film_atoms": 11, "film_atoms_near_the_least": 4, "near_means_within_angstrom": 0.35}}, "in_the_top_angstrom_of_a_cell_of_the_bare_face": "2 O, 1 Sc and 1 Si", "area_angstrom2": 74.3, "film_principal_strains": [0.0498, -0.0193], "angle_as_laid_between_film_shortest_in_plane_bond_and_face_shortest_repeat_degrees": 31.5, "k_mesh": [6, 2, 1], "electron_barrier_with_HSE06_edges_eV": 2.56, "ceramic_HSE06_gap_on_its_mesh_eV": 6.42, "barrier_range_over_the_middle_atoms_eV": 0.31, "barrier_definition": "The bulk's HSE06 conduction edge, lined up on the electrostatic potential at the slab's middle atoms, less the slab's r²SCAN+rVV10 Fermi level. The range is the span of those atoms' line-ups. That span is between single sites of a thin, relaxed slab, and isn't the mean's error. In 173 test designs the innermost atoms alone moved the mean by at most about 0.25 eV.", "bulk_HSE06_and_r2SCAN_edges_seconds_on_16_CPUs": 15, "crystals": ["Sc₂Si₂O₇ is indexed in C2/m, with a = 6.503 Å, b = 8.477 Å, c = 4.677 Å, β = 102.8°, as DFT relaxed it. It started from the Crystallography Open Database's entry 1528085, which PET-MAD relaxed first."], "structure_relaxed_by_PET_MAD": {"cell_angstrom": [[4.677, 0.0, 0.0], [-2.154, 15.88, 0.0], [0.0, 0.0, 29.012]], "elements": ["O", "O", "O", "O", "O", "O", "Sc", "Sc", "Sc", "Si", "Si", "Si", "O", "O", "O", "O", "O", "O", "O", "O", "O", "Si", "Si", "Si", "Sc", "Sc", "Sc", "O", "O", "O", "O", "O", "O", "O", "O", "O", "O", "O", "O", "Sc", "Sc", "Sc", "Si", "Si", "Si", "O", "O", "O", "O", "O", "O", "O", "O", "O", "Si", "Si", "Si", "Sc", "Sc", "Sc", "O", "O", "O", "O", "O", "O", "Pd", "Pd", "Pd", "Pd", "Pd", "Pd", "Pd", "Pd", "Pd", "Pd", "Pd", "Pd", "Pd", "Pd", "Pd", "Pd", "Pd", "Pd", "Pd", "Pd", "Pd", "Pd", "Pd", "Pd", "Pd", "Pd", "Pd", "Pd", "Pd", "Pd", "Pd", "Pd", "Pd", "Pd", "Pd", "Pd", "Pd", "Pd", "Pd", "Pd", "Pd", "Pd", "Pd", "Pd"], "positions_angstrom": [[1.782, 2.841, 5.71], [1.063, 8.134, 5.71], [0.345, 13.427, 5.71], [0.089, 0.569, 5.5], [-0.63, 5.862, 5.5], [-1.348, 11.156, 5.5], [2.635, 4.608, 6.15], [1.917, 9.902, 6.15], [1.199, 15.195, 6.15], [1.006, 1.584, 6.372], [0.288, 6.877, 6.372], [-0.43, 12.171, 6.372], [2.092, 0.571, 7.137], [1.374, 5.864, 7.137], [0.656, 11.158, 7.137], [0.073, 2.179, 7.575], [-0.645, 7.473, 7.575], [-1.364, 12.766, 7.575], [3.24, 4.307, 8.031], [2.522, 9.6, 8.031], [1.804, 14.894, 8.031], [4.132, 3.122, 8.72], [3.414, 8.415, 8.72], [2.696, 13.709, 8.72], [2.526, 0.227, 9.165], [1.808, 5.521, 9.165], [1.09, 10.814, 9.165], [0.653, 3.803, 9.593], [-0.065, 9.096, 9.593], [-0.783, 14.39, 9.593], [3.183, 2.132, 9.595], [2.465, 7.425, 9.595], [1.747, 12.718, 9.595], [1.144, 0.97, 10.583], [0.418, 6.277, 10.636], [-0.283, 11.561, 10.625], [2.914, 4.64, 10.735], [2.196, 9.94, 10.749], [1.474, 15.253, 10.789], [1.787, 2.893, 11.07], [1.065, 8.205, 11.092], [0.354, 13.494, 11.106], [-0.504, 5.281, 11.54], [-1.215, 10.584, 11.541], [-1.911, 15.89, 11.546], [0.392, 4.119, 12.255], [-0.35, 9.423, 12.296], [-1.032, 14.735, 12.292], [4.416, 1.056, 12.674], [3.54, 6.22, 12.693], [2.86, 11.591, 12.649], [2.331, 2.605, 13.078], [1.553, 7.911, 13.112], [0.871, 13.213, 13.143], [3.424, 1.624, 13.816], [2.586, 6.855, 13.829], [1.936, 12.174, 13.836], [1.092, 3.826, 14.161], [0.307, 9.112, 14.244], [-0.351, 14.469, 14.237], [4.288, 2.616, 14.77], [3.549, 7.749, 14.777], [2.924, 13.079, 14.752], [2.695, 0.38, 14.532], [1.734, 5.675, 14.532], [1.161, 10.938, 14.544], [7.836, 1.014, 16.84], [5.488, -0.379, 16.874], [7.948, 4.001, 16.805], [5.571, 2.532, 16.804], [3.376, 6.953, 16.838], [5.683, 5.468, 16.758], [3.321, 9.786, 16.842], [5.698, 8.356, 16.857], [3.318, 12.668, 16.82], [5.657, 11.202, 16.76], [5.67, 14.088, 16.822], [4.839, 1.122, 19.074], [7.169, -0.347, 19.081], [4.93, 4.03, 19.032], [7.208, 2.558, 19.019], [4.969, 6.88, 19.067], [7.301, 5.46, 19.012], [4.978, 9.79, 19.064], [7.312, 8.34, 19.092], [4.98, 12.634, 19.021], [2.638, 11.226, 19.049], [2.66, 14.09, 19.09], [6.516, 1.121, 21.266], [4.161, -0.323, 21.266], [6.549, 4.008, 21.266], [4.194, 2.565, 21.266], [6.582, 6.896, 21.266], [4.228, 5.452, 21.266], [6.616, 9.783, 21.266], [4.261, 8.339, 21.266], [6.649, 12.67, 21.266], [4.294, 11.226, 21.266], [4.328, 14.114, 21.266], [8.074, 1.121, 23.512], [5.72, -0.323, 23.512], [8.108, 4.008, 23.512], [5.753, 2.564, 23.512], [3.465, 6.896, 23.512], [5.786, 5.452, 23.512], [3.498, 9.783, 23.512], [5.82, 8.339, 23.512], [3.532, 12.67, 23.512], [5.853, 11.226, 23.512], [5.887, 14.114, 23.512]]}, "structure_relaxed_by_DFT": {"cell_angstrom": [[4.677, 0.0, 0.0], [-2.154, 15.88, 0.0], [0.0, 0.0, 29.012]], "elements": ["O", "O", "O", "O", "O", "O", "Sc", "Sc", "Sc", "Si", "Si", "Si", "O", "O", "O", "O", "O", "O", "O", "O", "O", "Si", "Si", "Si", "Sc", "Sc", "Sc", "O", "O", "O", "O", "O", "O", "O", "O", "O", "O", "O", "O", "Sc", "Sc", "Sc", "Si", "Si", "Si", "O", "O", "O", "O", "O", "O", "O", "O", "O", "Si", "Si", "Si", "Sc", "Sc", "Sc", "O", "O", "O", "O", "O", "O", "Pd", "Pd", "Pd", "Pd", "Pd", "Pd", "Pd", "Pd", "Pd", "Pd", "Pd", "Pd", "Pd", "Pd", "Pd", "Pd", "Pd", "Pd", "Pd", "Pd", "Pd", "Pd", "Pd", "Pd", "Pd", "Pd", "Pd", "Pd", "Pd", "Pd", "Pd", "Pd", "Pd", "Pd", "Pd", "Pd", "Pd", "Pd", "Pd", "Pd", "Pd", "Pd", "Pd", "Pd"], "positions_angstrom": [[1.782, 2.841, 5.71], [1.063, 8.134, 5.71], [0.345, 13.427, 5.71], [0.089, 0.569, 5.5], [-0.63, 5.862, 5.5], [-1.348, 11.156, 5.5], [2.635, 4.608, 6.15], [1.917, 9.902, 6.15], [1.199, 15.195, 6.15], [1.006, 1.584, 6.372], [0.288, 6.877, 6.372], [-0.43, 12.171, 6.372], [2.092, 0.571, 7.137], [1.374, 5.864, 7.137], [0.656, 11.158, 7.137], [0.073, 2.179, 7.575], [-0.645, 7.473, 7.575], [-1.364, 12.766, 7.575], [3.24, 4.307, 8.031], [2.522, 9.6, 8.031], [1.804, 14.894, 8.031], [4.132, 3.122, 8.72], [3.414, 8.415, 8.72], [2.696, 13.709, 8.72], [2.526, 0.227, 9.165], [1.808, 5.521, 9.165], [1.09, 10.814, 9.165], [0.653, 3.803, 9.593], [-0.065, 9.096, 9.593], [-0.783, 14.39, 9.593], [3.183, 2.132, 9.595], [2.465, 7.425, 9.595], [1.747, 12.718, 9.595], [1.141, 0.973, 10.552], [0.42, 6.276, 10.598], [-0.283, 11.563, 10.594], [2.914, 4.636, 10.725], [2.195, 9.935, 10.731], [1.471, 15.254, 10.778], [1.776, 2.896, 11.072], [1.057, 8.207, 11.095], [0.343, 13.498, 11.111], [-0.506, 5.296, 11.519], [-1.22, 10.594, 11.519], [-1.916, 15.905, 11.53], [0.387, 4.148, 12.254], [-0.357, 9.445, 12.286], [-1.037, 14.764, 12.288], [4.415, 1.117, 12.618], [3.542, 6.301, 12.616], [2.847, 11.648, 12.578], [2.319, 2.628, 13.064], [1.551, 7.949, 13.102], [0.861, 13.245, 13.129], [3.43, 1.656, 13.778], [2.597, 6.889, 13.784], [1.937, 12.199, 13.787], [1.101, 3.858, 14.162], [0.302, 9.137, 14.244], [-0.353, 14.496, 14.246], [4.288, 2.646, 14.735], [3.568, 7.752, 14.742], [2.939, 13.079, 14.702], [2.724, 0.405, 14.498], [1.766, 5.695, 14.478], [1.172, 10.961, 14.49], [7.827, 0.956, 16.775], [5.484, -0.415, 16.826], [7.916, 3.961, 16.762], [5.563, 2.48, 16.747], [3.35, 6.919, 16.799], [5.642, 5.416, 16.721], [3.325, 9.765, 16.807], [5.69, 8.339, 16.818], [3.303, 12.634, 16.773], [5.651, 11.168, 16.719], [5.65, 14.054, 16.788], [4.841, 1.115, 19.012], [7.176, -0.349, 19.036], [4.929, 4.018, 18.975], [7.208, 2.539, 18.966], [4.97, 6.861, 19.018], [7.297, 5.448, 18.963], [4.983, 9.788, 19.014], [7.322, 8.326, 19.042], [4.975, 12.619, 18.982], [2.636, 11.224, 18.997], [2.662, 14.08, 19.036], [6.526, 1.124, 21.2], [4.171, -0.32, 21.2], [6.56, 4.011, 21.2], [4.204, 2.568, 21.2], [6.593, 6.899, 21.2], [4.238, 5.455, 21.2], [6.626, 9.786, 21.2], [4.271, 8.342, 21.2], [6.66, 12.673, 21.2], [4.305, 11.23, 21.2], [4.338, 14.117, 21.2], [8.085, 1.124, 23.447], [5.73, -0.32, 23.447], [8.118, 4.011, 23.447], [5.763, 2.568, 23.447], [3.475, 6.898, 23.447], [5.797, 5.455, 23.447], [3.509, 9.786, 23.447], [5.83, 8.342, 23.447], [3.542, 12.673, 23.447], [5.864, 11.23, 23.447], [5.897, 14.117, 23.447]]}, "run_times": ["search of a film's placings with PET-MAD (110 atoms): 72 s on 16 vCPUs (AMD EPYC).", "r²SCAN+rVV10 relaxation of a slab, 5 runs (44 to 110 atoms): 81 to 291 s each on 16 vCPUs (AMD EPYC, Intel Xeon).", "r²SCAN+rVV10 levels of a slab (110 atoms): 149 s on 16 vCPUs (Intel Xeon)."]}